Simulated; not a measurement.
{"formula": "CaRh3C", "space_group": "Pm-3m", "property": "magnetic ground state among collinear orders", "method": {"name": "r²SCAN", "program": "dft", "known_error": "On metals with no moment on V to Ni or in an f shell in our tests, it told rightly whether a magnet has a net moment or is an antiferromagnet in 4 of 7, gave moments to 7 of 18 that have no magnetic order, and made weak magnets' moments several times too large. Its competing phases and elements may have used any of our builds. Put on one zero, their energies agreed within 0.13 meV per atom in nine of ten, but about one magnetic run in fifty ended in another state."}, "notes": ["The moments are spins alone, and a site's is that within a sphere whose radius is about 0.4 of its atom's shortest bond."], "caution": "Some of these results are doubtful; see the notes after them.", "structure": {"cell": {"a": 4.133}, "sites": [["Ca", "1a", 0, 0, 0], ["Rh", "3c", 0, 0.5, 0.5], ["C", "1b", 0.5, 0.5, 0.5]], "relaxed_in": "r²SCAN", "starting_structure": "a calculated one, made by putting other elements into a structure from the Materials Project or the Crystallography Open Database and relaxing it with the learned potential PET-OMat"}, "values": {"magnetic_order": "ferromagnetic", "kind_of_order_is_decided_in_this_method": false, "net_moment_μB_per_formula_unit": 0.37, "magnetisation_T": 0.062, "site_moments_μB": {"Rh": 0.12}, "spin_polarisation_at_fermi_level_percent": -2, "list_of_orders": [{"order": "parallel spins", "energy_meV_per_magnetic_atom": -0.7}, {"order": "no moments", "energy_meV_per_magnetic_atom": 0}]}, "ground_state": {"method": "r²SCAN", "program": "dft", "energy_above_hull_meV_per_atom": 0}, "notes_on_the_results": {"notes": ["By their coarse meshes of k-points, the list's energies can be several meV off.", "The polarisation is averaged over about 0.1 eV, and is negative since it favours the minority spin.", "The magnetic order is undecided, since the lowest states are too close to rank with confidence. One of them has no moments, and the values are for another. DFT often gives a metal weak moments that the real one lacks, so this one's may not be real.", "This is the lowest state found from six collinear starts. The list's distances and energies, per Rh, are from rougher runs with fewer k-points, on the structure relaxed from parallel spins. With the full k-points, and relaxed only where that promised a gain, the best other state lies 0.2 meV per Rh higher."]}}